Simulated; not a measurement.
{"fragment": "C2", "formula": "C2", "covered_by": "O*, 9 in the cell, or 8.1 a nm²", "face": "CoSi₂(111)", "about": "Part of a network of reactions for the thermal atomic layer deposition of CoSi2 on itself. The slab was cut from the crystal at rev-vdW-DF2's lattice (a = 5.349 Å), and is 10.7 Å thick, with its lowest 50% of atoms held and Si outermost. In rev-vdW-DF2 it had the lowest surface energy of 18 endings of 9 low-index faces that aren't polar, each in its smallest cell, at chemical potentials midway between those of the film's equilibria with its two neighbouring solids. In rev-vdW-DF2's tests of this slab with Cl, CO and an adatom, a finer k-mesh than the energies' moved an energy of adsorption by up to 0.02 eV (1.6%), a wider cell (where the site was the same) by 0.01 eV (1.2%), and more held layers by 0.09 eV (7.5%), where the percentages are of those energies' mean size.", "method": "Plane-wave PAW DFT in our DFT code. rev-vdW-DF2 made the structures and vibrations, from starts that learned potentials proposed, and r²SCAN+rVV10, optB88-vdW and RPBE are single points on those structures. optB88-vdW is close kin to rev-vdW-DF2, so their agreement shows little. RPBE has no dispersion, so it binds large fragments too weakly, to the slab and to each other. A star marks what is adsorbed. Energies are electronic, with no zero-point energy unless they say so. PET-MAD ran with D3 dispersion. The slab is Co36Si72, with its lowest 54 atoms held, in a cell of 1.12 nm² by 25 Å, with a dipole correction. Its k-mesh is 2×2 shifted for structures and 3×3 shifted for energies, which are extrapolated from a Gaussian smearing of 0.2 eV. Each energy had a search for lower electronic states. rev-vdW-DF2's also tested for a magnet, and the other methods have spin only where it found one. In a bond or a structure the slab's atoms are marked (s) and the layer's (l), and z is from the slab's highest atom under the layer alone. Atoms count as bonded within 1.22 times the sum of their covalent radii plus 0.1 Å, and hollows of different stacking aren't told apart. Wavenumbers are with the slab held still, so by the reduced mass the stretch of a bond to one of its atoms is too low, by up to about half where that atom is much the lighter. The layer is held still too, so the stretch of a heavy atom's bond to one of its light atoms can be several times too low. The layer's copies are spectators, and whatever the equation names is added to them. Every structure has that same count, which stay whole on the slab but are arranged anew, and its energy is taken against the layer alone, as its own search arranged it, which needn't be the lowest way. What is added can squeeze the spectators into the rest of a small cell, which can cost more than on a wide face at this coverage. Only a metal atom that is added, bare or in a complex, may bond to spectators, and not if one of its ligands is their like. Any other bond to one counts as another species, and so as another step. Whether such a layer would form, or last at a process's temperature, isn't tested here.", "the_layer_alone_in_rev-vdW-DF2": {"copies_by_their_bonds": {"O to 1 Co and 1 Si": 4, "O to 1 Co and 2 Si": 3, "O to 2 Si": 2}, "it_rebuilds_the_face": "It moves atoms of the slab by up to about 1.4 Å."}, "known_errors": ["Against 9 binding energies of H, O and small molecules on Ru, Rh and Ir, derived from measurements, the mean absolute error was 0.33 eV (29% of the mean size) in rev-vdW-DF2, 0.49 (43%) in r²SCAN+rVV10, 0.33 (29%) in optB88-vdW and 0.29 (25%) in RPBE. In rev-vdW-DF2, all of them were too strong. RPBE's error is mostly that of NH₃ and two alkanes, which it binds too weakly or not at all. In rev-vdW-DF2, 7 differences between them of over 0.2 eV (0.61 on average) were 25% off, and 100% had the right sign. So rev-vdW-DF2 missed our pass mark (0.2 eV and 25%, with differences under 50% off and 85% right in sign). Trends between faces are barely tested. No measured case had a halogen, a precursor or a large ligand, or was on Mo or a compound.", "No measured case had B, Si, P, a bare cluster or a C–C scission, and the error in an energy of formation grows with each atom.", "That check is of clean faces. Among spectators only two values were checked, water's binding among O on Ru and CO's barrier to burning among O on Rh (with 0.44 of a layer, against the measured 0.5), and the mean absolute error was 0.18 eV (20% of the mean size) in rev-vdW-DF2, 0.33 (37%) in r²SCAN+rVV10, 0.18 (21%) in optB88-vdW and 0.27 (30%) in RPBE. These are too few for a pass.", "A lower arrangement may exist. A fragment that is no step's reactant has seldom had such a start.", "Of 161 random states and tops on covered faces, a search twice as long from another seed found one lower by over 0.1 eV for 29 (18%), by 1.12 eV at most, and only a higher one for 25. It found one for 1 of the 2 that had none.", "In 14 random cases with no spin in the narrower cells, VASP's r²SCAN+rVV10 gave the saddles' heights over their two ends within 0.008 eV of this program's on average (1.0% of their mean size), and 0.04 eV at worst."], "search": "The learned potential PET-MAD relaxed 65 starts, and then 48 changes to the lowest. Some were set aside, as one of the slab's atoms left its site (14 starts); it bonded to a spectator (8 starts). Another learned potential relaxed the lowest again. DFT relaxed 5 of the proposed structures.", "reaction": "2 CH4(g) → C2* + 4 H2(g)", "its_energy_eV": {"covered": {"r²SCAN+rVV10": 4.03, "optB88-vdW": 3.69, "RPBE": 4.39, "signs": "agree"}, "clean": {"rev-vdW-DF2": 4.11, "r²SCAN+rVV10": 4.39, "optB88-vdW": 4.05, "RPBE": 4.62}}, "rise_from_the_clean_face_eV": {"r²SCAN+rVV10": -0.36, "optB88-vdW": -0.36, "RPBE": -0.23, "signs": "agree"}, "in_rev-vdW-DF2": {"bonded": "C to 1 Co and 1 Si (×2)", "bonded_on_the_clean_face": "C to 1 Co and 1 Si (×2)", "bonds_to_the_slab_Å": {"C1–Si(s)": [1.82], "C1–Co(s)": [2.24], "C2–Si(s)": [1.82], "C2–Co(s)": [2.14]}, "own_bonds_Å": {"C1–C2": 1.27}, "bader_charge_e": -1.63, "bader_charges_e": {"C1": -0.81, "C2": -0.82}, "work_function_eV": {"the_layer_alone": 5.72, "with_it": 5.76}, "wavenumbers_cm-1": "237 294 333 445 628 1811", "to_the_nearest_spectators_Å": ["C1–O(l) 2.96", "C1–O(l) 3.43", "C1–O(l) 3.58"], "structure_Å": "C1 0.00 0.00 0.80; C2 1.26 0.05 0.66; Co(s) 0.55 0.87 -1.19; Si(s) -1.43 -0.70 -0.08; Si(s) 2.60 -0.25 -0.54; O(l) -2.94 -0.25 0.60; O(l) 0.41 -3.36 0.19; O(l) -1.05 3.41 0.42"}, "doubts": ["Some of these results are doubtful; see the notes after them."], "notes_on_the_results": {"doubts": ["C2*, with the layer, moves an atom of the slab by about 1.84 Å, so it doesn't simply lie on the face as that was cut.", "In rev-vdW-DF2 1 of 5 starts of C2* didn't stay as they were. The lowest of those moved an atom of the surface by 2.4 Å, 0.21 eV below the given state, which may be short-lived."]}, "run_times": ["a search for a fragment's layers with the learned potential PET-MAD (126 atoms): 4,763 s on 16 vCPUs (AMD EPYC).", "anneals by molecular dynamics, and relaxations with a learned potential, and not DFT (117 atoms): 65 s on one shared H100.", "relaxations with a learned potential, and not DFT, 2 runs (117 to 119 atoms): 2 to 3 s each on one shared H100.", "rev-vdW-DF2 relaxation of a slab in our DFT code, 10 runs (117 to 119 atoms): 71 to 406 s each on 16 vCPUs (AMD EPYC, Intel Xeon).", "rev-vdW-DF2 single point on a slab in our DFT code, with a search for lower electronic states, 5 runs (117 to 119 atoms): 34 to 434 s each on 16 vCPUs (AMD EPYC, Intel Xeon).", "a search for a fragment's poses with the learned potential PET-MAD (110 atoms): 167 s on 16 vCPUs (AMD EPYC).", "a search for a fragment's poses among spectators with the learned potential PET-MAD (119 atoms): 673 s on 16 vCPUs (AMD EPYC).", "r²SCAN+rVV10 single point on a slab in our DFT code, with a search for lower electronic states, 3 runs (117 to 119 atoms): 159 to 196 s each on 16 vCPUs (AMD EPYC).", "optB88-vdW single point on a slab in our DFT code, with a search for lower electronic states, 3 runs (117 to 119 atoms): 68 to 223 s each on 16 vCPUs (AMD EPYC, Intel Xeon).", "RPBE single point on a slab in our DFT code, with a search for lower electronic states, 3 runs (117 to 119 atoms): 45 to 132 s each on 16 vCPUs (AMD EPYC, Intel Xeon).", "rev-vdW-DF2 force constants of an adsorbate by finite differences in our DFT code (119 atoms): 247 s on 16 vCPUs (Intel Xeon)."]}